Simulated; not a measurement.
{"formula": "CdSO3", "space_group": "R-3", "property": "elastic stiffness", "method": {"name": "r²SCAN, from the stresses under strains of about 1% with the atoms relaxed, at 0 K", "program": "dft", "known_error": "In our tests of r²SCAN on semiconductors and insulators without moments, the bulk modulus was typically 6% from the measured one (167 crystals), and the shear modulus 4%, mostly too high (57)."}, "notes": ["The constants are the independent ones, in Voigt's notation, with x along a and y in the plane of a and b.", "The first three moduli are a polycrystal's, as Hill's means of Reuss's and Voigt's bounds, and they give the sound speeds and the Debye temperature. The hydrostatic bulk modulus is a single crystal's, in the limit of zero pressure. The minimum conductivity is Cahill's estimate of what vibrations alone would carry in the same solid fully disordered, at high temperature, and isn't the crystal's.", "An elastically stable crystal can still have unstable vibrations.", "The remaining notes are on the crystal's structure and ground state.", "The gap in r²SCAN is typically 20 to 30% too narrow, by our tests."], "values": {"bulk_modulus_GPa": 58.2, "shear_modulus_GPa": 19.1, "young_modulus_GPa": 51.7, "poisson_ratio": 0.35, "elastically_stable": true, "elastic_constants_GPa": {"C11": 82.9, "C12": 45.7, "C13": 46.5, "C33": 80.1, "C44": 26.0, "C14": -10.0, "C15": 2.2}, "density_g_per_cm3": 4.48, "hydrostatic_bulk_modulus_GPa": 58.2, "bulk_modulus_bounds_GPa": [58.2, 58.2], "shear_modulus_bounds_GPa": [17.0, 21.3], "universal_anisotropy_index": 1.2, "bulk_over_shear_modulus": 3.04, "young_moduli_along_x_y_z_GPa": [41.9, 41.9, 46.5], "linear_compressibilities_along_x_y_z_per_TPa": [5.62, 5.62, 5.96], "longitudinal_sound_speed_km_per_s": 4.32, "transverse_sound_speed_km_per_s": 2.07, "mean_sound_speed_km_per_s": 2.32, "debye_temperature_K": 285, "minimum_lattice_thermal_conductivity_W_per_m_K": 0.8}, "structure": {"cell": {"a": 13.352, "c": 8.318}, "sites": [["Cd", "18f", 0.046, 0.2672, 0.0945], ["S", "18f", 0.0158, 0.1735, 0.6947], ["O", "18f", 0.0126, 0.7331, 0.3588], ["O", "18f", 0.0283, 0.8542, 0.1298], ["O", "18f", 0.0927, 0.5743, 0.3824]], "relaxed_in": "r²SCAN", "starting_structure": "a calculated one from the Materials Project"}, "ground_state": {"method": "r²SCAN", "program": "dft", "energy_above_hull_meV_per_atom": 110, "magnetic_order": "none"}, "run_times": {"this_property": ["r²SCAN relaxation in a fixed cell for the elastic constants, 5 runs (30 atoms, 54 k-points): from 13 s (4 steps) to 84 s (6 steps) on 16 vCPUs (AMD EPYC), summing to 4.1 min."]}}